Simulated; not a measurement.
{"formula": "Li2IrF6", "space_group": "P4_2/mnm", "property": "relaxed structure and formation energy", "method": {"name": "r²SCAN", "program": "Our DFT code, and our DFT code for spin–orbit coupling, in r²SCAN's locally collinear form", "known_error": "On oxides and halides in our tests, it missed measured formation enthalpies by 0.07 eV per atom and volumes by 1% on average. Its competing phases and elements may have used any of our builds. Put on one zero, their energies agreed within 0.13 meV per atom in nine of ten, but about one magnetic run in fifty ended in another state."}, "notes": ["A learned potential took the relaxation's first steps, and DFT finished it. No distortion of lower symmetry was looked for, except any that an order of spins or orbitals brings, so the crystal may be unstable against one.", "The values with spin–orbit coupling rest on a further run, with no atom moved and the spins started along c. All the others leave it out. In our tests on six compounds, our DFT code and VASP differed by 0.01 eV per atom on average in the coupling's effect on the formation energy.", "The hull is built from a list of measured and predicted phases of these elements, in the same method. Most of those were relaxed by a learned potential and then loosely by DFT, which in a few left the potential's cell as it was.", "In our tests the cohesive energies of 22 transition metals missed by 0.4 eV per atom on average, and a compound carries its elements' errors in proportion.", "A label such as F1 counts that element's sites, in the structure's order.", "The formation energy is relative to bcc Li, fcc Ir and F₂ molecules.", "The magnetic orders were compared without spin–orbit coupling, which is strong on Ir, and can change which is lowest.", "r²SCAN can choose the wrong magnetic order, or give one to a crystal that really has none."], "caution": "Some of these results are doubtful; see the notes after them.", "values": {"formation_energy_eV_per_atom": -2.399, "energy_above_hull_meV_per_atom": 0, "cohesive_energy_eV_per_atom": 4.13, "band_gap_eV": 0.42, "gap_is_direct": false, "least_direct_gap_eV": 0.44, "density_g_per_cm3": 5.45, "volume_Å3_per_atom": 10.84, "magnetic_order": "ferromagnetic", "kind_of_order_is_decided_in_this_method": false, "net_moment_μB_per_formula_unit": 1.0, "formation_energy_with_spin_orbit_eV_per_atom": -2.434, "band_gap_with_spin_orbit_eV": 0.83, "dimensions_of_bonding": 3, "is_polar": false, "nearest_neighbours_Å": {"Ir–F": 1.93, "Li–F": 1.99}, "neighbours": {"Li": "6 F (2 at 1.99, 2 at 2.02 and 2 at 2.03 Å) [LiF₆ octahedron, angles 78 to 100°]", "Ir": "6 F (2 at 1.93 and 4 at 1.96 Å) [IrF₆ octahedron, angles 81 to 99°]", "F1": "1 Ir at 1.93 Å and 2 Li at 2.03 Å", "F2": "1 Ir at 1.96 Å and 2 Li at 1.99 and 2.02 Å"}, "shortest_distances_of_other_pairs_Å": {"Li–Li": 3.05, "Li–Ir": 3.05}, "lowest_mixture_of_other_formulas": [{"formula": "LiIrF5", "space_group": "C2/c", "share_of_atoms": 0.778, "formation_energy_eV_per_atom": -2.099, "structure_is_from": "Alexandria"}, {"formula": "LiF", "space_group": "Fm-3m", "share_of_atoms": 0.222, "formation_energy_eV_per_atom": -3.171, "structure_is_from": "the Materials Project"}], "energy_above_that_mixture_meV_per_atom": -62}, "structure": {"cell": {"a": 4.616, "c": 9.155}, "sites": [["Li", "4e", 0, 0, 0.3335], ["Ir", "2a", 0, 0, 0], ["F", "4f", 0.2951, 0.2951, 0], ["F", "8j", 0.3044, 0.3044, 0.338]], "relaxed_in": "r²SCAN", "before_relaxation": {"source": "a calculated one from the Alexandria database", "space_group": "P4_2/mnm", "cell": {"a": 4.714, "c": 9.34}, "sites": [["Li", "4e", 0, 0, 0.3341], ["Ir", "2a", 0, 0, 0], ["F", "4f", 0.2928, 0.2928, 0], ["F", "8j", 0.3062, 0.3062, 0.3391]]}}, "notes_on_the_results": {"notes": ["The lowest orders that were compared lie within 1 meV per magnetic atom of each other, so in this method the crystal would order only below about 10 K, if at all, unless other pairs of spins couple more strongly.", "Through its 6 F, Li shares edges with 1 Li and 1 Ir, and corners with 4 Li (Li–F–Li 128°) and 4 Ir. Through its 6 F, Ir shares edges with 2 Li, and corners with 8 Li.", "Learned potentials relaxed some other structures of this formula and put them higher, and DFT didn't calculate them. The nearest is in space group P-3m1, and is estimated to lie about 140 meV per atom higher.", "The relaxed crystal is itself among the listed phases, one built by analogy with a form of Li₂RhF₆.", "The magnetic order is undecided, since the lowest states are too close to rank with confidence.", "The band gap is indirect, from Z to a point near k = (0.25, 0, 0). Both edges of the gap belong to the minority spin. The least direct gap within one spin lies at Γ. Here k is in the reciprocal axes of the conventional cell.", "Without a U, the gap in r²SCAN of a compound with moments on an open d shell can be several times too narrow.", "Spin–orbit coupling takes its largest spin moment from 0.52 to 0.14 μB.", "The two runs' gaps are 0.85 eV with the coupling and 0.44 eV without it, and the gap that is given adds that change to the ground state's own.", "With spin–orbit coupling, Ir's spin density can point many ways within each atom, and r²SCAN has no unique form for that. The run with it takes the locally collinear form, which follows the spin's direction at each point. The gap and Ir's spin can depend strongly on that choice, and on the code. The projected form, which is our DFT code's default and takes only the spin along one axis, tends to give narrower gaps, and the multicollinear form wider ones. None is known to be the most accurate. We haven't tested this form's energies or densities of states against another code."]}, "run_times": {"relaxation_and_ground_state": ["The learned potential PET-MAD, first guess at the structure, which DFT may not use (18 atoms): 10 s on 4 vCPUs (AMD EPYC).", "Our DFT code, r²SCAN single point, 6 runs (18 atoms): from 10 s (100 k-points, light settings) to 25 s (192 k-points, spin-polarised) on 4 vCPUs (Intel Xeon), summing to 1.9 min.", "Our DFT code, r²SCAN single point, 5 runs (spin-polarised): from 5 s (18 atoms, 192 k-points) to 29 s (36 atoms, 64 k-points, light settings) on 16 vCPUs, summing to 75 s.", "Our DFT code, r²SCAN relaxation (18 atoms, 100 k-points, spin-polarised, 6 steps): 16 s on 16 vCPUs (Intel Xeon).", "Our DFT code, r²SCAN single point with band energies, 2 runs (18 atoms, 192 k-points, spin-polarised): 6 s (bands at 66 k-points) and 6 s (bands at 13 k-points) on 16 vCPUs (AMD EPYC).", "Our DFT code, r²SCAN single point with band energies (18 atoms, 64 k-points, bands at 15 k-points, spin-polarised): 33 s on 4 vCPUs (Intel Xeon).", "Our DFT code, r²SCAN+SOC single point with band energies (18 atoms, 64 k-points, bands at 15 k-points, with a search for the band edges over many further k-points): 1.7 min on 4 vCPUs (Intel Xeon).", "Together these used 44 vCPU-minutes."]}}